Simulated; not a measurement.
{"formula": "YAg2Zn3", "space_group": "P6/mmm", "property": "relaxed structure and formation energy", "method": {"name": "r²SCAN", "program": "dft", "known_error": "On alloys and other crystals with few anions or none in our tests, it missed measured formation enthalpies by 0.05 eV per atom and volumes by 1.5% on average. Its competing phases and elements may have used any of our builds. Put on one zero, their energies agreed within 0.13 meV per atom in nine of ten, but about one magnetic run in fifty ended in another state."}, "notes": ["A learned potential took the relaxation's first steps, and DFT finished it. No distortion of lower symmetry was looked for, except any that an order of spins or orbitals brings, so the crystal may be unstable against one.", "The hull is built from a list of measured and predicted phases of these elements, in the same method. Most of those were relaxed by a learned potential and then loosely by DFT, which in a few left the potential's cell as it was.", "In our tests the cohesive energies of 22 transition metals missed by 0.4 eV per atom on average, and a compound carries its elements' errors in proportion.", "The states at the Fermi level are averaged over about 0.1 eV.", "The formation energy is relative to hcp Y (ferromagnetic in r²SCAN, unlike the real metal; the moments lower that metal by about 40 meV per Y atom), fcc Ag and hcp Zn.", "Our list of phases has no other structure of this formula, so none was compared."], "structure": {"cell": {"a": 5.294, "c": 4.429}, "sites": [["Y", "1a", 0, 0, 0], ["Ag", "2c", "1/3", "2/3", 0], ["Zn", "3g", 0.5, 0, 0.5]], "relaxed_in": "r²SCAN", "before_relaxation": {"source": "a calculated one from the Alexandria database", "space_group": "P6/mmm", "cell": {"a": 5.336, "c": 4.498}, "sites": [["Y", "1a", 0, 0, 0], ["Ag", "2c", "1/3", "2/3", 0], ["Zn", "3g", 0.5, 0, 0.5]]}}, "values": {"formation_energy_eV_per_atom": -0.28, "energy_above_hull_meV_per_atom": 14, "cohesive_energy_eV_per_atom": 2.66, "band_gap_eV": 0.0, "states_at_fermi_level_per_eV_per_atom": 0.44, "unenhanced_sommerfeld_coefficient_mJ_per_K2_per_mol_of_atoms": 1.04, "density_g_per_cm3": 7.74, "volume_Å3_per_atom": 17.91, "magnetic_order": "none", "dimensions_of_bonding": 3, "is_polar": false, "nearest_neighbours_Å": {"Zn–Zn": 2.65, "Ag–Zn": 2.69, "Y–Ag": 3.06}, "neighbours": {"Y": "6 Ag at 3.06 Å and 12 Zn at 3.45 Å", "Ag": "6 Zn at 2.69 Å, 3 Y at 3.06 Å and 3 Ag at 3.06 Å", "Zn": "4 Zn at 2.65 Å, 4 Ag at 2.69 Å and 4 Y at 3.45 Å [icosahedron]"}, "lowest_mixture_of_other_formulas": [{"formula": "Y2Ag4Zn3", "space_group": "Fmmm", "share_of_atoms": 0.562, "formation_energy_eV_per_atom": -0.333, "structure_is_from": "Alexandria"}, {"formula": "Y2Ag2Zn15", "space_group": "R-3m", "share_of_atoms": 0.396, "formation_energy_eV_per_atom": -0.268, "structure_is_from": "Alexandria"}, {"formula": "Ag", "share_of_atoms": 0.042}], "energy_above_that_mixture_meV_per_atom": 14}, "notes_on_the_results": {"notes": ["The relaxed crystal is itself among the listed phases, one from Alexandria.", "No lower state came from starting with parallel or opposed spins."]}, "run_times": {"relaxation_and_ground_state": ["The learned potential PET-MAD, first guess at the structure, which DFT may not use (6 atoms): 16 s on 4 vCPUs (AMD EPYC).", "r²SCAN single point, 10 runs: from 6 s (6 atoms, 392 k-points, light settings) to 32 s (12 atoms, 192 k-points, spin-polarised, light settings) on 4 vCPUs (AMD EPYC), summing to 2.2 min.", "r²SCAN relaxation (6 atoms, 441 k-points, 5 steps): 10 s on 4 vCPUs (AMD EPYC).", "r²SCAN relaxation (6 atoms, 1,100 k-points, 4 steps): 8 s on 16 vCPUs (AMD EPYC).", "r²SCAN single point with band energies (6 atoms, 576 k-points, bands at 182 k-points): 11 s on 4 vCPUs (AMD EPYC).", "Together these used 13 vCPU-minutes."]}}